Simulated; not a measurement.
{"formula": "MnS2", "space_group": "Pa-3", "property": "relaxed structure and ground state", "method": {"name": "r²SCAN+D3", "program": "dft", "in_general": "The crystal is relaxed with density functional theory in a plane-wave PAW code, using r²SCAN+D3, with spin. That is r²SCAN, a meta-GGA functional, with the D3(BJ) correction for dispersion forces. DFT starts from a learned potential's guess (PET-MAD or PET-OMat) where that lies near the starting structure, and from the starting structure too where the guess goes far. A few collinear magnetic orders are tried wherever a moment survives, and the relaxation keeps the starting symmetry unless such an order lowers it. All this is at 0 K, for perfectly ordered crystals, without zero-point energy, spin–orbit coupling or a Hubbard U. D3 adds an attraction between pairs of atoms, whose strength goes by their elements and their numbers of neighbours. It is used with Becke–Johnson damping and without its three-body term. D4 has one, but its pair terms differ too, since they depend on charges and have other fitted numbers. In the binding between layers, chains or molecules, that difference outweighed the triples in about half of 38 crystals that we compared. For some elements the pairs' strength can change abruptly with the number of neighbours, which put steps of up to 75 meV per atom in the energies of their measured crystals as we scaled the cells. Such steps turned up with Cr, Mn, Fe, Co, Ni, Ge, Mo, Tc, Ru, Pd, In, Sn, W, Re, Tl and Pb, though seldom with some of them."}, "notes": ["The dispersion term of r²SCAN+D3 can change abruptly with an atom's number of neighbours. As we scaled measured crystals' cells, this put steps of up to 75 meV per atom in the energies of some with Mn. We didn't check this crystal or its elements' references for such a step. One could make its cell and energy wrong."], "caution": "Some of these results are doubtful; see the notes after them.", "values": {"volume_Å3_per_atom": 18.09, "density_g_per_cm3": 3.64, "formation_energy_eV_per_atom": -0.778, "band_gap_eV": 0.98, "least_direct_gap_eV": 1.2, "magnetic_order": "antiferromagnetic", "net_spin_moment_μB_per_formula_unit": 0.0, "largest_atomic_spin_moment_μB": 4.24}, "structure": {"cell": {"a": 6.01}, "sites": [["Mn", "4a", 0, 0, 0], ["S", "8c", 0.3998, 0.3998, 0.3998]], "relaxed_in": "r²SCAN+D3", "starting_structure": "a measured one from the Crystallography Open Database", "before_relaxation": {"space_group": "Pa-3", "cell": {"a": 6.097}, "sites": [["Mn", "4a", 0, 0, 0], ["S", "8c", 0.4012, 0.4012, 0.4012]]}}, "measured": ["The calculation began from the structure of COD 9008044 (Zeitschrift fur Kristallographie 89 182 1934)."], "notes_on_the_results": {"notes": ["Relaxed MnS₂: space group Pa-3, 12 atoms in the primitive cell, 18.09 Å³ per atom, 3.64 g/cm³", "Neighbours: Mn has 6 S at 2.55 Å [MnS₆ octahedron, angles 87 to 93°]. S has 1 S at 2.09 Å and 3 Mn at 2.55 Å.", "Formation energy: −0.778 eV per atom, from antiferromagnetic δ-Mn (space group Im-3m, not its usual form) and orthorhombic S₈ (space group Fddd).", "D3's coefficients for Mn aren't steady in this crystal. As its lengths go from 85% to 102%, their change moves D3's energy by 63 meV per atom, by the program s-dftd3. In our tests of HSE06+D3, crystals in which it moved by over 8 meV per atom typically came out 2% larger in volume than in r²SCAN+rVV10, and others 3% smaller. So this cell and its energy may be false.", "Magnetism: antiferromagnetic, with no net moment. Spins are opposed in 2/3 of the Mn–Mn pairs at 4.25 Å and in 1/3 at 6.01 Å. The moments within atomic spheres, whose radii are about 0.4 of each atom's shortest bond and so grow with it, are Mn ±4.24 μB.", "This is the lowest state found from seven collinear starts. On the structure relaxed from parallel spins, rougher runs with fewer k-points give the states these energies in meV per Mn, by the share of Mn–Mn pairs that are opposed: this order (2/3 at 4.29 Å and 1/3 at 6.07 Å), −118; 2/3 at 4.29 Å and none at 6.07 Å, −115; half at 4.29 Å and all at 6.07 Å, −101; half at 4.29 Å and 2/3 at 6.07 Å, −98; parallel, 0. With each relaxed and with the full k-points, this state lies 130 meV per Mn below parallel spins. In the rougher runs, another order has nearly this one's energy, and a gap in r²SCAN+D3 that is about 0.3 eV narrower. The list leaves out further states, from −86 up.", "This order shifts atoms by up to 0.02 Å, which is averaged out in the structure above. Before that averaging, Mn has 6 S at 2.53 to 2.57 Å.", "Band gap (r²SCAN+D3): 0.98 eV, indirect. The least direct gap is 1.20 eV. That is in the zone of the magnetic cell, which is twice as large as the crystal's primitive cell and folds its bands."], "on_the_method": {"caveats": ["D3's coefficients for Mn aren't steady in this crystal. As its lengths go from 85% to 102%, their change moves D3's energy by 63 meV per atom, by the program s-dftd3. In our tests of HSE06+D3, crystals in which it moved by over 8 meV per atom typically came out 2% larger in volume than in r²SCAN+rVV10, and others 3% smaller. So this cell and its energy may be false.", "D3's coefficients change steeply with this crystal's size, which may have given it a false cell, energy, modulus or magnetic order."]}}, "run_times": {"this_calculation": ["The learned potential PET-OMat, first guess at the structure, which DFT may not use (12 atoms): 10 s on 4 vCPUs (Intel Xeon).", "r²SCAN+D3 single point, 12 runs (spin-polarised): from 9 s (12 atoms, 54 k-points, light settings) to 76 s (24 atoms, 32 k-points, light settings) on 4 vCPUs, summing to 6.3 min.", "r²SCAN+D3 single point, 3 runs (spin-polarised): from 12 s (24 atoms, 32 k-points, light settings) to 53 s (24 atoms, 128 k-points) on 16 vCPUs, summing to 92 s.", "r²SCAN+D3 relaxation, 4 runs (spin-polarised): from 11 s (12 atoms, 5×5×5 k-mesh, 4 steps) to 79 s (24 atoms, 24 k-points, 6 steps) on 16 vCPUs (AMD EPYC), summing to 2.5 min.", "r²SCAN+D3 single point with band energies, 3 runs (24 atoms, 128 k-points, spin-polarised): from 32 s (bands at 10 k-points) to 80 s (bands at 94 k-points) on 16 vCPUs (AMD EPYC), summing to 2.9 min.", "s-dftd3, D3 dispersion energies at several volumes (12 atoms): 1 s on 4 vCPUs (AMD EPYC).", "Together these used 2.3 vCPU-hours."]}}